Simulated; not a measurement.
{"formula": "Nd4MnOSe6", "space_group": "P6_3mc", "property": "electronic permittivity and Born charges", "method": {"name": "HSE06 perturbation theory, with the ions held, on the structure from r²SCAN, in its magnetic order", "program": "our DFT code", "known_error": "In our tests of HSE06 on 15 magnetic insulators, beside four in which it gave no value or didn't finish, the electronic permittivity was typically 6% from the measured one, and no crystal's mean error was much over 10%, except in two compounds of Eu, whose values were 20 and 51% too high, but no tested crystal had 4f in the core."}, "notes": ["The indices and the reflectance, at normal incidence, hold well below the gap and above the vibrations, and the polarisability is by Clausius and Mossotti's relation. A single permittivity is a mean over directions, and the single index and the reflectance follow from the mean electronic permittivity. The principal indices are listed lowest first, and the birefringence is their spread.", "Tensors have x along a and y in the plane of a and b, and a Born tensor is that of the atom at its site's listed position, with a row for each direction of the field. An element's sites are numbered in the structure's order.", "The structure's stability wasn't tested in HSE06.", "The remaining notes are on the crystal's structure and ground state.", "Nd is calculated as trivalent, with its 4f electrons held in the core, so their moment and levels are left out. Its PAW file is pslibrary's, regenerated with an added f projector that was set by agreement with VASP.", "r²SCAN can choose the wrong magnetic order, or give one to a crystal that really has none."], "caution": "Some of these results are doubtful; see the notes after them.", "structure": {"cell": {"a": 9.671, "c": 7.012}, "sites": [["Nd", "2b", "1/3", "2/3", 0], ["Nd", "6c", 0.2008, 0.7992, 0.454], ["Mn", "2a", 0, 0, 0.2851], ["O", "2b", "1/3", "2/3", 0.3355], ["Se", "6c", 0.1266, 0.8734, 0.0587], ["Se", "6c", 0.4689, 0.5311, 0.7381]], "relaxed_in": "r²SCAN", "starting_structure": "a measured one from the Crystallography Open Database"}, "values": {"electronic_permittivity": 7.62, "refractive_index": 2.76, "principal_refractive_indices": [2.746, 2.746, 2.789], "birefringence": 0.042, "reflectance_below_the_gap": 0.219, "electronic_polarisability_Å3_per_formula_unit": 46.7, "electronic_permittivity_tensor": [[7.54, 0, 0], [0, 7.54, 0], [0, 0, 7.78]], "born_charges_e": [{"site": "Nd1", "mean": 4.45, "tensor": [[4.36, 0, 0], [0, 4.36, 0], [0, 0, 4.61]]}, {"site": "Nd2", "mean": 4.18, "tensor": [[4.29, -0.13, 0.28], [-0.13, 4.13, -0.16], [0.05, -0.03, 4.11]]}, {"site": "Mn", "mean": 2.45, "tensor": [[2.16, 0, 0], [0, 2.16, 0], [0, 0, 3.03]]}, {"site": "O", "mean": -3.44, "tensor": [[-3.39, 0, 0], [0, -3.39, 0], [0, 0, -3.54]]}, {"site": "Se1", "mean": -2.62, "tensor": [[-2.69, 0.15, -0.35], [0.15, -2.52, 0.2], [-0.13, 0.08, -2.65]]}, {"site": "Se2", "mean": -2.71, "tensor": [[-2.67, 0.05, -0.07], [0.05, -2.62, 0.04], [-0.21, 0.12, -2.82]]}]}, "ground_state": {"method": "r²SCAN", "program": "our DFT code", "energy_above_hull_meV_per_atom": 18, "magnetic_order_without_4f_moments": "antiferromagnetic"}, "notes_on_the_results": {"notes": ["The field's k-mesh was a little too coarse. So HSE06's response is corrected by half of the change that PBEsol+U shows from that mesh to a converged one, since HSE06's electronic permittivity changed by about that share in our tests. Uncorrected, the mean electronic permittivity is 7.58.", "The remaining notes are on the crystal's structure and ground state.", "Without a U, the gap in r²SCAN of a compound with moments on an open d shell can be several times too narrow."]}, "run_times": {"this_property": ["Our DFT code, HSE06 single point (24 atoms, 12 k-points, spin-polarised): 5.5 min on 16 vCPUs (AMD EPYC).", "Our DFT code, HSE06 DFPT permittivity and Born charges with their ground state, 2 runs (24 atoms, spin-polarised): 27 min (12 k-points) and 8.3 h (36 k-points) on 32 vCPUs (AMD EPYC).", "Our DFT code, PBEsol+U single point (24 atoms, 36 k-points, spin-polarised): 2.1 min on 4 vCPUs (Intel Xeon).", "Our DFT code, PBEsol+U single point (24 atoms, 96 k-points, spin-polarised): 60 s on 16 vCPUs (AMD EPYC).", "Our DFT code, PBEsol+U single point with band energies, 2 runs (24 atoms, 96 k-points, spin-polarised): 1.8 min (bands at 31 k-points) and 2.3 min (bands at 50 k-points) on 16 vCPUs (AMD EPYC).", "Our DFT code, PBEsol+U DFPT permittivity and Born charges with their ground state, 2 runs (24 atoms, spin-polarised): 2.9 min (12 k-points) and 6.9 min (36 k-points) on 16 vCPUs (AMD EPYC).", "Our DFT code, PBEsol+U DFPT permittivity and Born charges with their ground state (24 atoms, 36 k-points, 288-point k-mesh for the field's response in a reduced basis, spin-polarised): 12 min on 32 vCPUs (Intel Xeon).", "Together these used 293 vCPU-hours."]}}